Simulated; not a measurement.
{"formula": "Rh2Pt3", "space_group": "I4/mmm", "property": "magnetic moments under pressure", "method": {"name": "r²SCAN, from cells of slightly less and more volume with the shape and atoms relaxed, at 0 K", "program": "dft", "known_error": "In our tests of r²SCAN on three strongly magnetic metals, the net moment's fall with pressure was within 12% of the measured one in two of them, but three times too small in YFe₂, and in 29 crystals whose d ln m/d ln V was 1 or more, another meta-GGA found no magnetic order in half, and typically differed by a factor of two in the rest."}, "notes": ["The values leave out spin–orbit coupling.", "The remaining notes are on the crystal's structure and ground state.", "The magnetic orders were compared without spin–orbit coupling, which is strong on Rh, and can change which is lowest.", "r²SCAN can give a metal moments that are too large, or that the real one lacks, and can choose the wrong order."], "structure": {"cell": {"a": 2.744, "c": 19.56}, "sites": [["Rh", "4e", 0, 0, 0.4009], ["Pt", "2a", 0, 0, 0], ["Pt", "4e", 0, 0, 0.1976]], "relaxed_in": "r²SCAN", "starting_structure": "a calculated one from the Alexandria database"}, "values": {"log_moment_slope_with_log_volume": 4.39, "hydrostatic_bulk_modulus_GPa": 261}, "ground_state": {"method": "r²SCAN", "program": "dft", "energy_above_hull_meV_per_atom": 4, "magnetic_order": "antiferromagnetic"}, "notes_on_the_results": {"notes": ["With 2% less and more volume (steps of 0.02 in ln V), and the shape and atoms relaxed, in the same magnetic order, the pressure changes by +5.51 and −4.93 GPa, which is a bulk modulus of 261 GPa. Each 1% of volume changes a by 0.31% and c by 0.37%.", "The integral of the spin density's size, which is 0.41 μB per atom, changes by −8.87% when squeezed and by +8.70% when stretched, so d ln m/d ln V is 4.39."]}, "run_times": {"this_property": ["r²SCAN relaxation in a fixed cell, 7 runs (5 atoms, 1,323 k-points, spin-polarised): from 13 s (1 step) to 21 s (3 steps) on 16 vCPUs (AMD EPYC), summing to 2.0 min."]}}